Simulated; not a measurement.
{"reaction": "[WO(OH)₃(H₂O)₂] + C₂H₄O₂ ⇌ [WO(C₂H₃O₂)(OH)₂(H₂O)₂] + H₂O", "what": "Exchange of hydroxide, oxide or water for C₂H₄O₂, to give W(V) with 1 × acetate, at a net charge of 0", "ligand": {"name": "acetate", "as_a_neutral_molecule": "C₂H₄O₂", "SMILES_without_its_movable_protons,_and_with_its_donors_numbered": "[O-:1]C(C)=[O:2]"}, "about": "An equilibrium in water at 25 °C and infinite dilution, of the sort that decides what wet etches, cleans and polishes dissolve and keep in solution. A complex here has one central atom, and is given in its lowest form found, with whatever number of bound waters that has. Ions and ligands are crossed to fill series, so many of these species would really precipitate, polymerise or react further, or form too slowly to be seen, and none of that is considered.", "series": ["Exchange of hydroxide, oxide or water for C₂H₄O₂, to give M(V) with 1 × acetate, at a net charge of 0", "Exchange of hydroxide, oxide or water for L, with a charge of 0, to give W(V) with 1 × L, at a net charge of 0", "Exchange of hydroxide, oxide or water for C₂H₄O₂, to give W(V) with n × acetate, at a net charge of 0", "Exchange of hydroxide, oxide or water for C₂H₄O₂, to give W(V) with 1 × acetate, at a net charge of q"], "method": {"solvent": "There are two models of the water, both inside a continuum. The fuller one gives each solute 12 explicit outer waters, beyond any that are bound to its centre. The other has no outer waters. The continuum has no hydrogen bonds, and hydrates small or highly charged ions too weakly, so without outer waters a reaction that neutralises charge is often too favourable by many powers of ten.", "structures": "The learned potential OrbMol-v2, with a cheap continuum and corrections from DFT, searched the number of bound waters, the donors, the protons' places, the shape and the conformation. The lowest forms were then relaxed in B3LYP-D4 by PySCF, in C-PCM water with SMD's radii, with def2-SVP on H to F, def2-TZVP on heavier atoms (less the main groups' f functions), and diffuse functions on N, chalcogens and halogens. They were ranked by their free energy in ωB97M-V, the main method, less 8 kJ/mol for each bound water, which is our estimate of its gain from outer waters. The lowest was given outer waters, as were any close second and any likely form with one or two more bound waters, which may last only among outer ones. The lowest of those was then taken, by that method and the potential's vibrations, or by DFT's own where those were in doubt. It's used in every method. The model with no outer waters uses the form from which that cluster was begun, which needn't be its own lowest. Except under its clusters, a species is described below as it is with no outer waters.", "outer_waters": "The learned potential searched about 250 arrangements of the outer waters on that form, and B3LYP-D4 relaxed the whole of the likeliest cluster in which the solute keeps its protons and ligands. Its vibrations are from one-sided differences of DFT's forces, less the potential's estimate of their anharmonic error. A solute X has the chemical potential of X(H₂O)₁₂, less that of (H₂O)₁₂ at a twelfth of the liquid's concentration. One minimum so stands for the liquid's many arrangements. Bound waters may come off as it relaxes, which leaves more than 12 outer ones, and those further ones are subtracted at water's own chemical potential. The solute's conformation isn't searched again among the waters, so it may keep an inner hydrogen bond that they would really open. A free ligand, or an ion with only water's ligands, usually has the mean of two or three independent searches. Any CCSD(T) value with outer waters is ωB97M-V's, plus what CCSD(T) changes in the reaction without them, in which each proton is for this counted as H₃O⁺ less H₂O. There is none if a species has another form among the waters.", "free_energies": "All methods share the terms for nuclear motion: a rigid rotor with B3LYP-D4's unscaled harmonic vibrations, from differences of its forces, with Grimme's free-rotor entropy for modes under about 100 cm⁻¹. Small imaginary wavenumbers, which waters' nearly free turns often give, count as real. The terms include the spin's multiplicity and the symmetry number, which for a complex and its clusters is that of its donors on the nearest ideal polyhedron, halved if it's chiral and its ligand isn't. A linear complex has the whole molecule's, if that is larger. Other forms, conformers and orbital degeneracy aren't counted. Solutes are at 1 mol/L, and water is the pure liquid.", "stand_ins": "So it searched again, with a closed-shell element standing in for the centre, for the outer waters of [WO(OH)₃(H₂O)₂], and for the outer waters of [WO(C₂H₃O₂)(OH)₂(H₂O)₂]. DFT relaxed both results with the real element, and the second was taken if it was clearly lower or a new form.", "energies": "Final energies are single points by PySCF, in the def2-TZVPD basis with density fitting, in SMD's continuum of water at 25 °C, with SMD18's radii for Br and I and at least 2 Å for each metal. Elements past Kr have def2's scalar-relativistic core potentials, and there is no other relativity, no spin–orbit coupling and no counterpoise correction. The second continuum is C-PCM, with 1.2 times the van der Waals radii (1.32 Å for H, and at least 2.4 Å for metals) and no surface tensions. The values in a vacuum are on the same structures. There most ions with two or more negative charges don't bind their last electrons, which only the basis holds in. Open shells are unrestricted. Several fillings of the centre's open shell were tried where its levels lie close.", "water": "With outer waters, a water molecule's chemical potential is the step from (H₂O)₁₂ to (H₂O)₁₃, by the means of about 16 searches of each. Without them, it's that of one molecule in the continuum, at 55.34 mol/L.", "properties": "Charges, spins and Wiberg's bond orders are of ωB97M-V's orbitals in SMD, in intrinsic atomic orbitals that are built on the free atoms' Hartree–Fock orbitals. The frontier levels are that calculation's too, where the lowest empty one is often a diffuse state, and the dipole is about the centre of mass.", "tests": "Of 464 species that were searched again with twice the starts, 13 came out over 14 kJ/mol lower with outer waters, which is 2.5 powers of ten in a constant, and 13 as much higher. The largest fall was 25 kJ/mol. Of 925 searches of outer waters on ions that had several, 1 ended over 25 kJ/mol above their middle one, or the lower of two. Such a stray is left out, but wouldn't be noticed in a complex with a ligand, which nearly always has only one. In 189 reactions with no outer waters, ωB97M-V/def2-QZVPPD was 2.9 kJ/mol from the main method on average (4.2% of their free energies' mean size). In 189 reactions with no outer waters, ωB97M-V by Psi4 was 0.9 kJ/mol from the main method on average (1.3% of their free energies' mean size).", "runs": "The runs below include those on rival forms, whose warnings needn't apply to the forms that are used."}, "results": [{"model": "with 12 outer waters", "equation": "[WO(OH)₃(H₂O)₂] + C₂H₄O₂ ⇌ [WO(C₂H₃O₂)(OH)₂(H₂O)₂] + H₂O", "known_error": "We found too few measured constants of this sort to check it. As a rough guide, this is the check of our binding constants. Against 553 binding constants that were measured, or follow from measured constants, ωB97M-V's values with 12 outer waters were 2.5 powers of ten off on average (50% of their mean size), with a mean error of +1.8.", "scatter": "Independent searches of one solute's outer waters scatter by about 6 kJ/mol, which here is a standard deviation of about 1.4 in the value.", "log₁₀ K of exchange": {"ωB97M-V": 3.3, "PBE0-D3(BJ)": 2.8, "r²SCAN-D4": 2.0}, "agreement": "The 3 methods agree in sign, and span 1.3, or 39% of ωB97M-V's value. They share the structures and the model of the water, whose errors aren't in that spread."}, {"model": "with no outer waters", "equation": "[WO(OH)₃(H₂O)₂] + C₂H₄O₂ ⇌ [WO(C₂H₃O₂)(OH)₂(H₂O)₂] + H₂O", "known_error": "We found too few measured constants of this sort to check it. As a rough guide, this is the check of our binding constants. Against 553 binding constants that were measured, or follow from measured constants, ωB97M-V's values with no outer waters were 9.3 powers of ten off on average (185% of their mean size), with a mean error of +9.3.", "log₁₀ K of exchange": {"ωB97M-V": 2.9, "PBE0-D3(BJ)": 3.5, "r²SCAN-D4": 3.4, "LC-ωPBE-D3(BJ)": 3.3}, "agreement": "The 4 methods agree in sign, and span 0.6, or 21% of ωB97M-V's value. They share the structures and the model of the water, whose errors aren't in that spread.", "in_another_continuum": {"ωB97M-V in C-PCM": 3.1}}], "free_energy's_parts_kJ_per_mol": {"ωB97M-V energy in a vacuum": -69.8, "ωB97M-V SMD solvation": 32.1, "B3LYP-D4 nuclear motion, with spin and symmetry": 21.1, "total with no outer waters": -16.7, "ωB97M-V change to the model with outer waters": -2.5, "total with 12 outer waters": -19.1}, "species": [{"species": "[WO(OH)₃(H₂O)₂]", "spin": "doublet", "spins_tried": ["doublet"], "ωB97M-V_⟨S²⟩": 0.754, "coordination_number": 6, "shape": "distorted octahedral", "opposite_each_other": ["H₂O and O", "H₂O and OH", "OH and OH"], "bonds_to_the_centre": [{"donor": "O", "B3LYP-D4_lengths_Å": [1.729], "ωB97M-V_bond_orders": [1.73]}, {"donor": "OH", "B3LYP-D4_lengths_Å": [1.953, 1.985, 1.991], "ωB97M-V_bond_orders": [0.77, 0.68, 0.67]}, {"donor": "H₂O", "B3LYP-D4_lengths_Å": [2.185, 2.422], "ωB97M-V_bond_orders": [0.32, 0.18]}], "ωB97M-V_charges_e": {"W": 1.91, "O": -0.72, "OH, on average": -0.5, "H₂O, on average": 0.16}, "ωB97M-V_spin_on_the_centre": 0.96, "most_positive_proton": {"on": "O", "ωB97M-V_charge_e": 0.447, "B3LYP-D4_bond_length_Å": 0.973}, "ωB97M-V_levels_eV": {"highest filled": -7.814, "lowest empty": 0.632}, "ωB97M-V_dipole_D": 13.62, "ωB97M-V_SMD_solvation_energy_kJ_per_mol": -193.9, "B3LYP-D4_zero_point_energy_kJ_per_mol": 240.3, "symmetry_number": 1, "searched": {"relaxations by the learned potential": 264, "constitutions ranked by DFT": 16, "forms that DFT began to relax": 6}, "other_forms": [{"form": "[WO(OH)₃(H₂O)]", "spin": "doublet", "shape": "trigonal bipyramidal", "donors": {"OH": 3, "O": 1, "H₂O": 1}, "free_energy_above_it_with_no_outer_waters_kJ_per_mol": {"ωB97M-V": -7.4, "PBE0-D3(BJ)": -13.0, "r²SCAN-D4": -7.8, "LC-ωPBE-D3(BJ)": -9.9}}], "forms_compared_with_outer_waters": {"about": "Each is from its own search, and as DFT left it. Their free energies are by ωB97M-V and the learned potential's vibrations, and are unsure by about 10 kJ/mol. ", "forms": [{"form": "[WO(OH)₃(H₂O)₂]", "spin": "doublet", "shape": "octahedral", "donors": {"O": 1, "OH": 3, "H₂O": 2}, "free_energy_kJ_per_mol": 0}, {"form": "[WO(OH)₃(H₂O)]", "spin": "doublet", "shape": "trigonal bipyramidal", "donors": {"OH": 3, "O": 1, "H₂O": 1}, "free_energy_kJ_per_mol": 18}]}, "its_clusters_with_outer_waters": [{"hydrogen_bonds_given_to_the_outer_waters": 7, "hydrogen_bonds_taken_from_them": 5, "ωB97M-V_charge_on_them_e": 0.14, "B3LYP-D4_bonds_to_the_centre_Å": {"O": [1.739], "OH": [1.958, 1.996, 2.005], "H₂O": [2.163, 2.355]}, "ωB97M-V_chemical_potential_less_that_with_no_outer_waters_kJ_per_mol": -19.6}, {"hydrogen_bonds_given_to_the_outer_waters": 7, "hydrogen_bonds_taken_from_them": 6, "ωB97M-V_charge_on_them_e": 0.01, "B3LYP-D4_bonds_to_the_centre_Å": {"O": [1.724], "OH": [1.959, 2.006, 2.019], "H₂O": [2.142, 2.411]}, "ωB97M-V_chemical_potential_less_that_with_no_outer_waters_kJ_per_mol": -17.7}]}, {"species": "C₂H₄O₂", "spin": "singlet", "the_ligands'_movable_protons_are_on": {"carboxyl O": 1}, "most_positive_proton": {"on": "O", "ωB97M-V_charge_e": 0.427, "B3LYP-D4_bond_length_Å": 0.976}, "ωB97M-V_most_negative_donor's_charge_e": -0.61, "ωB97M-V_levels_eV": {"highest filled": -10.77, "lowest empty": 0.988}, "ωB97M-V_dipole_D": 2.73, "ωB97M-V_SMD_solvation_energy_kJ_per_mol": -27.4, "B3LYP-D4_zero_point_energy_kJ_per_mol": 159.4, "symmetry_number": 1, "searched": {"relaxations by the learned potential": 132, "constitutions ranked by DFT": 1, "forms that DFT began to relax": 3}, "its_clusters_with_outer_waters": [{"hydrogen_bonds_given_to_the_outer_waters": 1, "hydrogen_bonds_taken_from_them": 2, "ωB97M-V_charge_on_them_e": 0.03, "ωB97M-V_chemical_potential_less_that_with_no_outer_waters_kJ_per_mol": 9.3}, {"hydrogen_bonds_given_to_the_outer_waters": 1, "hydrogen_bonds_taken_from_them": 3, "ωB97M-V_charge_on_them_e": -0.03, "ωB97M-V_chemical_potential_less_that_with_no_outer_waters_kJ_per_mol": 13.1}, {"hydrogen_bonds_given_to_the_outer_waters": 1, "hydrogen_bonds_taken_from_them": 2, "ωB97M-V_charge_on_them_e": 0.03, "ωB97M-V_chemical_potential_less_that_with_no_outer_waters_kJ_per_mol": 9.5}]}, {"species": "[WO(C₂H₃O₂)(OH)₂(H₂O)₂]", "spin": "doublet", "spins_tried": ["doublet"], "ωB97M-V_⟨S²⟩": 0.754, "coordination_number": 6, "shape": "distorted octahedral", "opposite_each_other": ["H₂O and O", "H₂O and OH", "OH and carboxyl O of C₂H₃O₂"], "bonds_to_the_centre": [{"donor": "carboxyl O of C₂H₃O₂", "B3LYP-D4_lengths_Å": [2.088], "ωB97M-V_bond_orders": [0.46]}, {"donor": "O", "B3LYP-D4_lengths_Å": [1.721], "ωB97M-V_bond_orders": [1.79]}, {"donor": "OH", "B3LYP-D4_lengths_Å": [1.95, 1.958], "ωB97M-V_bond_orders": [0.78, 0.75]}, {"donor": "H₂O", "B3LYP-D4_lengths_Å": [2.156, 2.386], "ωB97M-V_bond_orders": [0.36, 0.19]}], "ωB97M-V_charges_e": {"W": 1.9, "C₂H₃O₂": -0.54, "H₂O, on average": 0.13, "OH, on average": -0.46, "O": -0.68}, "ωB97M-V_spin_on_the_centre": 0.97, "most_positive_proton": {"on": "O", "ωB97M-V_charge_e": 0.437, "B3LYP-D4_bond_length_Å": 0.972}, "ωB97M-V_levels_eV": {"highest filled": -8.029, "lowest empty": 0.608}, "ωB97M-V_dipole_D": 11.22, "ωB97M-V_SMD_solvation_energy_kJ_per_mol": -158.4, "B3LYP-D4_zero_point_energy_kJ_per_mol": 342.2, "symmetry_number": 0.5, "searched": {"relaxations by the learned potential": 176, "constitutions ranked by DFT": 25, "forms that DFT began to relax": 9}, "other_forms": [{"form": "[WO(C₂H₄O₂)(OH)₃]", "spin": "doublet", "shape": "trigonal bipyramidal", "donors": {"carboxyl O of C₂H₄O₂": 1, "OH": 3, "O": 1}, "the_ligands'_movable_protons_are_on": {"carboxyl O": 1}, "free_energy_above_it_with_no_outer_waters_kJ_per_mol": {"ωB97M-V": 11.7, "PBE0-D3(BJ)": 4.9, "r²SCAN-D4": 9.4, "LC-ωPBE-D3(BJ)": 8.9}}, {"form": "[WO(C₂H₃O₂)(OH)₂(H₂O)]", "spin": "doublet", "shape": "trigonal bipyramidal", "donors": {"carboxyl O of C₂H₃O₂": 1, "H₂O": 1, "OH": 2, "O": 1}, "free_energy_above_it_with_no_outer_waters_kJ_per_mol": {"ωB97M-V": 13.8, "PBE0-D3(BJ)": 10.4, "r²SCAN-D4": 16.2, "LC-ωPBE-D3(BJ)": 12.5}}], "B3LYP-D4_harmonic_wavenumbers_cm⁻¹": "54 60 80 109 132 149 171 176 192 201 215 236 259 267 269 306 327 367 371 420 454 541 574 582 611 624 670 713 809 860 943 953 1024 1048 1061 1330 1401 1408 1421 1538 1592 1621 2875 3048 3128 3173 3744 3751 3762 3766 3820", "B3LYP-D4_atoms_Å": "W 0.000 0.000 0.000; O 1.943 -0.616 0.452; C 2.864 -0.121 1.223; C 4.128 -0.930 1.311; O 2.730 0.952 1.844; H 3.884 -1.953 1.634; H 4.575 -1.003 0.307; H 4.843 -0.474 2.006; O 1.384 1.448 -1.297; O -1.388 1.008 -0.944; O 0.321 1.669 1.327; O 0.142 -1.173 -1.551; O -0.855 -0.942 1.159; H 2.108 1.898 -0.831; H 0.885 2.151 -1.745; H -1.661 1.849 -0.542; H 1.289 1.598 1.627; H 0.162 2.564 0.982; H -0.561 -1.084 -2.214", "its_clusters_with_outer_waters": [{"hydrogen_bonds_given_to_the_outer_waters": 4, "hydrogen_bonds_taken_from_them": 5, "ωB97M-V_charge_on_them_e": 0.05, "B3LYP-D4_bonds_to_the_centre_Å": {"carboxyl O of C₂H₃O₂": [2.101], "O": [1.725], "OH": [1.945, 1.99], "H₂O": [2.154, 2.259]}, "ωB97M-V_chemical_potential_less_that_with_no_outer_waters_kJ_per_mol": -19.5}], "the_first_cluster's_B3LYP-D4_atoms_Å": "W 0.000 0.000 0.000; O 1.946 -0.792 0.029; C 3.048 -0.380 0.554; C 4.250 -1.250 0.320; O 3.137 0.696 1.191; H 4.542 -1.147 -0.738; H 5.089 -0.949 0.958; H 3.992 -2.305 0.488; O 1.046 1.334 -1.492; O -1.601 1.058 -0.527; O 0.658 1.643 1.228; O -0.252 -1.195 -1.515; O -0.570 -0.906 1.352; H 1.876 1.856 -1.331; H 0.471 1.802 -2.138; H -1.697 1.904 -0.060; H 1.640 1.519 1.340; H 0.492 2.577 0.896; H -1.084 -1.193 -2.054; O 0.269 4.125 0.414; H -0.082 4.292 -0.506; H -0.297 4.636 1.012; O -2.374 -1.285 -3.240; H -1.902 -0.760 -3.919; H -3.021 -0.674 -2.818; O 3.787 0.605 -3.107; H 3.716 1.345 -2.468; H 4.109 1.011 -3.925; O 5.512 1.836 2.076; H 5.917 2.196 1.273; H 4.695 1.389 1.758; O -0.550 0.137 -4.854; H -0.447 0.231 -5.813; H 0.287 -0.276 -4.519; O -3.973 0.311 -1.644; H -3.154 0.615 -1.178; H -4.354 1.114 -2.031; O 2.890 -3.464 -3.238; H 2.437 -2.601 -3.391; H 3.675 -3.431 -3.804; O -1.054 2.148 -3.063; H -1.461 1.671 -2.309; H -0.917 1.481 -3.777; O -0.525 4.644 -2.102; H -0.687 3.789 -2.567; H 0.228 5.046 -2.562; O 1.567 -1.037 -3.559; H 2.283 -0.392 -3.354; H 0.992 -1.074 -2.753; O 3.403 2.519 -1.042; H 3.561 2.063 -0.196; H 3.265 3.470 -0.798; O 2.799 5.047 -0.249; H 1.915 4.809 0.115; H 3.322 5.333 0.516"}], "run_times": ["a search by a learned potential (OrbMol-v2, with a cheap continuum), with single points by B3LYP-D4 in C-PCM water in PySCF, 3 runs (3 to 14 atoms): 18 to 159 s each on 8 vCPUs (AMD EPYC, Intel Xeon).", "relaxation of the likeliest forms by B3LYP-D4 in C-PCM water, in PySCF, 2 runs (14 to 19 atoms): 306 to 1,347 s each on 8 vCPUs (AMD EPYC, Intel Xeon).", "a search by a learned potential (OrbMol-v2, with a cheap continuum), with single points and forces by B3LYP-D4 in C-PCM water in PySCF, 2 runs (17 to 22 atoms): 169 to 899 s each on 8 vCPUs (AMD EPYC, Intel Xeon).", "relaxation of the likeliest forms by B3LYP-D4 in C-PCM water, in PySCF, 2 runs (3 to 8 atoms): 17 to 38 s each on 4 vCPUs (AMD EPYC).", "vibrations by B3LYP-D4 in C-PCM water, in PySCF, 3 runs (3 to 11 atoms): 5 to 345 s each on 4 vCPUs (AMD EPYC).", "def2-TZVPD single points in PySCF, in four functionals in SMD water, and in ωB97M-V also in C-PCM and a vacuum, 11 runs (3 to 19 atoms): 11 to 857 s each on 4 vCPUs (AMD EPYC, Intel Xeon).", "vibrations by B3LYP-D4 in C-PCM water, in PySCF, 4 runs (14 to 19 atoms): 214 to 393 s each on 16 vCPUs (AMD EPYC, Intel Xeon).", "a search of outer waters by a learned potential (OrbMol-v2, with a cheap continuum), 8 runs (44 to 55 atoms): 580 to 888 s each on 32 vCPUs (AMD EPYC, Intel Xeon).", "relaxation with outer waters by B3LYP-D4 in C-PCM water, in PySCF, 13 runs (44 to 55 atoms): 288 to 3,996 s each on 16 vCPUs (AMD EPYC).", "a search of outer waters by a learned potential (OrbMol-v2, with a cheap continuum), with a closed-shell stand-in for the centre, 5 runs (47 to 55 atoms): 618 to 1,355 s each on 32 vCPUs (AMD EPYC, Intel Xeon).", "def2-TZVPD single points in PySCF, in three functionals in SMD water, 4 runs (47 to 50 atoms): 1,090 to 1,819 s each on 16 vCPUs (AMD EPYC, Intel Xeon).", "vibrations with outer waters by B3LYP-D4 in C-PCM water, in PySCF, 13 runs (44 to 55 atoms): 1,165 to 3,064 s each on 32 vCPUs (AMD EPYC, Intel Xeon).", "def2-TZVPD single points in PySCF, in three functionals in SMD water, 3 runs (44 atoms): 1,020 to 1,484 s each on 8 vCPUs (AMD EPYC, Intel Xeon).", "def2-TZVPD single points in PySCF, in three functionals in SMD water (55 atoms): 988 s on 32 vCPUs (AMD EPYC)."]}